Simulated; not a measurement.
{"formula": "YIn2GeTe4", "space_group": "P2/m", "property": "relaxed structure and formation energy", "method": {"name": "r²SCAN+rVV10", "program": "dft"}, "notes": ["A learned potential took the relaxation's first steps, and DFT finished it. No distortion of lower symmetry was looked for, except any that an order of spins or orbitals brings, so the crystal may be unstable against one.", "The values with spin–orbit coupling rest on a further run, with no atom moved. All the others leave it out.", "The hull is built from a list of measured and predicted phases of these elements, in the same method. Most of those were relaxed by a learned potential and then loosely by DFT, which in a few left the potential's cell as it was.", "In our tests the cohesive energies of 22 transition metals missed by 0.4 eV per atom on average, and a compound carries its elements' errors in proportion.", "The states at the Fermi level are averaged over about 0.1 eV.", "A label such as In1 counts that element's sites, in the structure's order.", "Our list of phases has no other structure of this formula, so none was compared."], "values": {"formation_energy_eV_per_atom": -0.632, "energy_above_hull_meV_per_atom": 135, "cohesive_energy_eV_per_atom": 3.6, "band_gap_eV": 0.0, "states_at_fermi_level_per_eV_per_atom": 0.37, "unenhanced_sommerfeld_coefficient_mJ_per_K2_per_mol_of_atoms": 0.88, "density_g_per_cm3": 6.16, "volume_Å3_per_atom": 30.38, "magnetic_order": "none", "formation_energy_with_spin_orbit_eV_per_atom": -0.625, "band_gap_with_spin_orbit_eV": 0.0, "states_at_fermi_level_with_spin_orbit_per_eV_per_atom": 0.37, "dimensions_of_bonding": 3, "is_polar": false, "nearest_neighbours_Å": {"Ge–Te": 3.04, "Y–Te": 3.05, "In–Te": 3.18}, "neighbours": {"Y": "6 Te (4 at 3.05 and 2 at 3.07 Å) [YTe₆ octahedron]", "In1": "6 Te (4 at 3.19 and 2 at 3.23 Å) [InTe₆ octahedron, angles 85 to 95°]", "In2": "6 Te (4 at 3.18 and 2 at 3.20 Å) [InTe₆ octahedron, angles 85 to 95°]", "Ge": "6 Te at 3.04 Å [GeTe₆ octahedron]", "Te1": "2 Ge at 3.04 Å, 1 Y at 3.07 Å and 3 In (2 at 3.19 and 1 at 3.20 Å)", "Te2": "1 Ge at 3.04 Å, 2 Y at 3.05 Å and 3 In (2 at 3.18 and 1 at 3.23 Å)"}, "lowest_mixture_of_other_formulas": [{"formula": "In7Te10", "space_group": "R32", "share_of_atoms": 0.354, "formation_energy_eV_per_atom": -0.424, "structure_is_from": "the Materials Project"}, {"formula": "Y2Te3", "space_group": "Fddd", "share_of_atoms": 0.312, "formation_energy_eV_per_atom": -1.685, "structure_is_from": "the Materials Project"}, {"formula": "InTe", "space_group": "R3m", "share_of_atoms": 0.208, "formation_energy_eV_per_atom": -0.439, "structure_is_by_analogy": true}, {"formula": "Ge", "share_of_atoms": 0.125}], "energy_above_that_mixture_meV_per_atom": 135}, "structure": {"cell": {"a": 7.605, "b": 4.313, "c": 7.821, "beta": 108.66}, "sites": [["Y", "1a", 0, 0, 0], ["In", "1f", 0, 0.5, 0.5], ["In", "1g", 0.5, 0, 0.5], ["Ge", "1e", 0.5, 0.5, 0], ["Te", "2m", 0.2564, 0, 0.7669], ["Te", "2n", 0.2475, 0.5, 0.2333]], "relaxed_in": "r²SCAN+rVV10", "before_relaxation": {"source": "a calculated one from the Alexandria database", "space_group": "P2/m", "cell": {"a": 7.684, "b": 4.38, "c": 7.926, "beta": 108.83}, "sites": [["Y", "1a", 0, 0, 0], ["In", "1f", 0, 0.5, 0.5], ["In", "1g", 0.5, 0, 0.5], ["Ge", "1e", 0.5, 0.5, 0], ["Te", "2m", 0.2577, 0, 0.7715], ["Te", "2n", 0.2467, 0.5, 0.2286]]}}, "notes_on_the_results": {"notes": ["Through its 6 Te, Y shares edges with 2 Y, 6 In and 4 Ge, and corners with 6 In. Through its 6 Te, In1 shares edges with 4 Y, 6 In and 2 Ge, and corners with 6 Ge. Through its 6 Te, In2 shares edges with 2 Y, 6 In and 4 Ge, and corners with 6 Y. Through its 6 Te, Ge shares edges with 4 Y, 6 In and 2 Ge, and corners with 6 In.", "The formation energy is relative to hcp Y (ferromagnetic in r²SCAN+rVV10, unlike the real metal; the moments lower that metal by about 40 meV per Y atom), fcc In, diamond Ge and trigonal Te.", "No lower state came from starting with parallel spins."], "on_the_method": {"known_error": "On compounds with a large volume per atom in our tests, it missed measured formation enthalpies by 0.06 eV per atom and volumes by 1.7% on average. Its competing phases and elements may have used any of our builds. Put on one zero, their energies agreed within 0.13 meV per atom in nine of ten, but about one magnetic run in fifty ended in another state."}}, "run_times": {"relaxation_and_ground_state": ["The learned potential PET-MAD, first guess at the structure, which DFT may not use (8 atoms): 9 s on 4 vCPUs (Intel Xeon).", "r²SCAN+rVV10 single point, 2 runs (8 atoms): 11 s (36 k-points, spin-polarised) and 11 s (140 k-points, light settings) on 4 vCPUs (AMD EPYC).", "r²SCAN+rVV10 single point, 2 runs (8 atoms, 140 k-points, spin-polarised, light settings): 7 to 9 s each on 16 vCPUs (AMD EPYC).", "r²SCAN+rVV10 relaxation, 2 runs (8 atoms): 15 s (144 k-points, 6 steps) and 25 s (384 k-points, 5 steps) on 16 vCPUs (AMD EPYC).", "r²SCAN+rVV10 single point with band energies (8 atoms, 200 k-points, bands at 272 k-points): 14 s on 16 vCPUs (AMD EPYC).", "r²SCAN+rVV10 single point with density of states (8 atoms, 80 k-points, 640-point k-mesh for the density of states): 8 s on 16 vCPUs (AMD EPYC).", "r²SCAN+rVV10+SOC single point with density of states (8 atoms, 80 k-points, 640-point k-mesh for the density of states): 29 s on 16 vCPUs (AMD EPYC).", "Together these used 31 vCPU-minutes."]}}